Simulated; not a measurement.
{"formula": "Sc3Co8In", "space_group": "P3m1", "property": "magnetic moments under pressure", "method": {"name": "r²SCAN, from cells of slightly less and more volume with the shape and atoms relaxed, at 0 K", "program": "dft", "known_error": "In our tests of r²SCAN on three strongly magnetic metals, the net moment's fall with pressure was within 12% of the measured one in two of them, but three times too small in YFe₂, and in 29 crystals whose d ln m/d ln V was 1 or more, another meta-GGA found no magnetic order in half, and typically differed by a factor of two in the rest."}, "notes": ["The remaining notes are on the crystal's structure and ground state.", "r²SCAN puts the magnetic metals Cr, Fe and Co too low in energy beside many of their compounds, so one that has been made can seem unstable, most of all where that element is among its competing phases.", "r²SCAN can give a metal moments that are too large, or that the real one lacks, and can choose the wrong order."], "caution": "Some of these results are doubtful; see the notes after them.", "values": {"log_moment_slope_with_log_volume": 0.98, "hydrostatic_bulk_modulus_GPa": 134}, "structure": {"cell": {"a": 4.852, "c": 8.108}, "sites": [["Sc", "1a", 0, 0, 0], ["Sc", "1a", 0, 0, 0.3788], ["Sc", "1b", "1/3", "2/3", 0.5133], ["Co", "1c", "2/3", "1/3", 0.4382], ["Co", "1c", "2/3", "1/3", 0.9458], ["Co", "3d", 0.4989, 0.5011, 0.1934], ["Co", "3d", 0.8341, 0.1659, 0.6901], ["In", "1b", "1/3", "2/3", 0.8814]], "relaxed_in": "r²SCAN", "starting_structure": "a calculated one from the Alexandria database"}, "ground_state": {"method": "r²SCAN", "program": "dft", "energy_above_hull_meV_per_atom": 3, "magnetic_order": "ferromagnetic"}, "notes_on_the_results": {"notes": ["With 2% less and more volume (steps of 0.02 in ln V), and the shape and atoms relaxed, in the same magnetic order, the pressure changes by +2.79 and −2.57 GPa, which is a bulk modulus of 134 GPa. Each 1% of volume changes a by 0.30% and c by 0.39%.", "The integral of the spin density's size, which is 1.42 μB per atom, changes by −2.04% when squeezed and by +1.89% when stretched, so d ln m/d ln V is 0.98. The net moment changes by −0.289 and +0.261 μB per formula unit.", "Its elastic constants didn't settle whether the structure is mechanically stable, and these results are for it with its symmetry kept."]}, "run_times": {"this_property": ["r²SCAN relaxation in a fixed cell, 7 runs (12 atoms, 600 k-points, spin-polarised): from 45 s (2 steps) to 64 s (3 steps) on 16 vCPUs (AMD EPYC), summing to 6.7 min."]}}